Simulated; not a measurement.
{"formula": "CrV2O6", "space_group": "P-1", "property": "effective masses", "method": {"name": "r²SCAN+U without spin–orbit coupling or phonons, as the bare bands' conductivity masses, averaged over each edge's carriers at 300 K", "program": "The DFT code and BoltzTraP2 26.3.1"}, "notes": ["A carrier's mass is the harmonic mean over directions.", "The distance to the next band is the least at one k-point, among the states within 0.1 eV of the edge.", "The moments are held in their order, which a real crystal may have lost at 300 K. Another order, even of nearly the same energy, can halve or double a heavy mass.", "Values are capped at 50 mₑ. A heavier mass is only rough, and the interpolation's noise can make it far too light.", "These masses can depend strongly on the U, and with the same U two codes differed by a quarter in one of our tests. Real carriers in such a crystal may hop as small polarons, which are left out.", "The remaining notes are on the crystal's structure and ground state.", "In our tests on oxides, the gap in r²SCAN with a U missed measured ones by 0.5 eV on average, and was about as often too wide as too narrow.", "r²SCAN+U can choose the wrong magnetic order, or give one to a crystal that really has none."], "caution": "Some of these results are doubtful; see the notes after them.", "structure": {"cell": {"a": 5.427, "b": 6.635, "c": 6.921, "alpha": 83.67, "beta": 77.8, "gamma": 71.57}, "sites": [["Cr", "2i", 0.2466, 0.0814, 0.4172], ["V", "2i", 0.2508, 0.611, 0.2872], ["V", "2i", 0.3056, 0.1666, 0.8946], ["O", "2i", 0.0385, 0.6755, 0.1251], ["O", "2i", 0.1415, 0.8076, 0.4648], ["O", "2i", 0.2661, 0.3682, 0.3917], ["O", "2i", 0.2752, 0.0412, 0.1284], ["O", "2i", 0.3663, 0.0349, 0.6695], ["O", "2i", 0.4377, 0.3933, 0.8376]], "relaxed_in": "r²SCAN+U (U = 1 eV on Cr and 1 eV on V)", "starting_structure": "a calculated one from the Alexandria database"}, "values": {"electron_mass_mₑ": 5.3, "electron_masses_by_direction_mₑ": {"at 4° from c": 2.4, "at 8° from a": 7.2, "normal to the ac plane": "over 50"}, "electron_density_of_states_mass_mₑ": 7.4, "effective_density_of_conduction_states_at_300_K_per_cm3": 5.1e+20, "distance_to_the_next_conduction_band_of_its_spin_eV": 0.06, "hole_mass_mₑ": 4.8, "hole_masses_by_direction_mₑ": {"at 2° from c": 2.3, "at 14° from a": 5.4, "normal to the ac plane": "over 50"}, "hole_density_of_states_mass_mₑ": 4.3, "effective_density_of_valence_states_at_300_K_per_cm3": 2.2e+20, "distance_to_the_next_valence_band_of_its_spin_eV": 0.03}, "ground_state": {"method": "r²SCAN+U", "program": "dft", "energy_above_hull_meV_per_atom": 58, "magnetic_order": "antiferromagnetic"}, "notes_on_the_results": {"notes": ["Electrons: 2.36 mₑ at 4° from c, 7.24 at 8° from a and 730 normal to the ac plane, with a harmonic mean of 5.32. Their density-of-states mass, with all bands and valleys, is 7.43 mₑ. At the edge's own wavevector, the next band of its spin lies 0.27 eV higher. Among the states within 0.1 eV of the edge, that vertical distance falls to about 0.06 eV.", "Holes: 2.33 mₑ at 2° from c, 5.44 at 14° from a and 140 normal to the ac plane, with a harmonic mean of 4.83. Their density-of-states mass, with all bands and valleys, is 4.30 mₑ. At the edge's own wavevector, the next band of its spin lies 0.11 eV lower. Among the states within 0.1 eV of the edge, that vertical distance falls to about 0.03 eV.", "The gap of these bands, 1.05 eV, is well under HSE06's, 2.49, but HSE06 can overstate the gaps of such compounds, so either may be the nearer.", "The magnetic cell is twice as large as the crystal's primitive cell. That folds the bands, so the next band can be the same one, brought from another wavevector.", "The remaining notes are on the crystal's structure and ground state.", "Another structure of this formula, one built by analogy with a form of CrTa₂O₆, in space group Pc, lies 28 meV per atom below the crystal."], "on_the_method": {"known_error": "We have no test on magnets or on bands as narrow as its electrons' and holes', whose masses depend strongly on the functional and the U, and whose real carriers often hop as small polarons."}}, "run_times": {"this_property": ["r²SCAN+U single point with band energies, 6 runs (36 atoms, 96 k-points, spin-polarised): from 28 s (bands at 1 k-point) to 4.5 min (bands at 282 k-points) on 16 vCPUs (AMD EPYC), summing to 13 min.", "BoltzTraP2, band interpolation and Boltzmann transport (36 atoms, 12 bands, 586 irreducible k-points): 8 s on 4 vCPUs (Intel Xeon).", "Together these used 3.5 vCPU-hours."]}}